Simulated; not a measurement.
{"formula": "ZnGeAs2", "space_group": "I-42d", "property": "the elastic constants, and the bulk, shear and Young's moduli", "method": {"name": "small strains, starting from the crystal as relaxed in PBE+D3", "program": "our DFT code", "run_in": "PBE+D3", "as_run": ["Our DFT code strained the relaxed crystal, in PBE+D3."], "in_general": "The cell is strained slightly along each independent direction, its atoms are relaxed, and the elastic constants are read from the stresses, in the ground state's own method and magnetic order. The moduli are Hill's means for a dense polycrystal at 0 K. They say how a perfect crystal gives at first, and nothing of when it yields or breaks. Our DFT code, VASP or ABINIT gives the forces and stresses, and our own scripts fit the constants to them. Outside our DFT code they also relax the atoms, and they correct VASP's stress for its cutoff."}, "notes": ["Our DFT code strained the relaxed crystal, in PBE+D3."], "values": {"bulk_modulus_in_GPa": 67, "shear_modulus_in_GPa": 39, "Young's_modulus_in_GPa": 98}, "structure": {"cell": {"a": 5.671, "c": 11.208}, "sites": [["Zn", "4a", 0, 0, 0], ["Ge", "4b", 0, 0, 0.5], ["As", "8d", 0.2493, 0.25, 0.125]], "relaxed_in": "PBE+D3", "starting_structure": "a measured one from the Crystallography Open Database"}, "notes_on_the_results": {"notes": ["Elastic constants in GPa (atoms relaxed under strains of about 1%, x along a and y in the plane of a and b): C₁₁ = 102, C₁₂ = 49.2, C₁₃ = 49.5, C₃₃ = 101, C₄₄ = 51.8, C₆₆ = 50.9.", "A polycrystal, by Hill's mean: bulk modulus 66.8 GPa, shear modulus 39.2 GPa, Young's modulus 98.4 GPa, Poisson's ratio 0.25."]}, "run_times": {"this_calculation": ["Our DFT code, PBE+D3 relaxation in a fixed cell for the elastic constants, 4 runs (8 atoms, 12×12×12 k-mesh): from 1.7 min to 3.7 min (both of those: 5 steps) on 16 vCPUs (AMD EPYC), summing to 10 min."]}}